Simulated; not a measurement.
{"formula": "Sn2AsSe4", "space_group": "Cc", "property": "band gap", "method": {"name": "HSE06, without phonons or spin–orbit coupling, but for the values that name the coupling", "program": "dft", "known_error": "In our tests HSE06 closed several narrow gaps, of up to 0.3 eV, and an optical one of 0.75 eV. A zero can also be false where the real crystal has a lower symmetry."}, "notes": ["The calculation keeps the crystal's symmetry, so it could miss a gap that needs orbitals or charges to order, or atoms to pair."], "values": {"band_gap_eV": 0.0, "band_gap_with_spin_orbit_eV": 0.0}, "structure": {"cell": {"a": 8.216, "b": 13.845, "c": 7.76, "beta": 120.36}, "sites": [["Sn", "4a", 0, 0.1104, 0], ["Sn", "4a", 0.0166, 0.3619, 0.485], ["As", "4a", 0.4732, 0.1184, 0.4592], ["Se", "4a", 0.1632, 0.4818, 0.8418], ["Se", "4a", 0.2114, 0.0047, 0.3455], ["Se", "4a", 0.3414, 0.2293, 0.1655], ["Se", "4a", 0.3384, 0.2532, 0.6487]], "relaxed_in": "r²SCAN+rVV10", "starting_structure": "a calculated one from the Alexandria database"}, "ground_state": {"method": "r²SCAN+rVV10", "program": "dft", "energy_above_hull_meV_per_atom": 129, "band_gap_eV": 0.0, "band_gap_with_spin_orbit_eV": 0.0, "magnetic_order": "none"}, "notes_on_the_results": {"notes": ["The valence and conduction bands overlap, by at least 0.52 eV.", "When HSE06 is made self-consistent with spin–orbit coupling, any gap is still under 0.05 eV."]}, "run_times": {"this_property": ["HSE06 single point with band energies (14 atoms, 45 k-points, bands at 7 k-points): 90 s on 16 vCPUs (AMD EPYC).", "HSE06+SOC single point with band energies (14 atoms, 45 k-points, bands at 3 k-points): 13 min on 16 vCPUs (AMD EPYC).", "Together these used 3.7 vCPU-hours."]}}